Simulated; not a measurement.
{"formula": "Mn2FeMoO6", "space_group": "P1", "property": "magnetic ordering temperature, exchange couplings and magnons", "method": {"name": "r²SCAN linear response, with a classical Monte Carlo", "program": "The DFT code and UppASD 6.0.2", "known_error": "On insulators it came within a fifth of the measured ordering temperature for 10 of 16 in our first test, but within a quarter for only 3 of 11 in a second, where it gave 0.5 to 5 times the measured one."}, "notes": ["The spins are turned slightly, with all the electrons free to relax, and the energy is mapped on E = −Σ J e·e over pairs of unit vectors, so a positive J favours parallel spins.", "The response is on a k-mesh of 900 points, with 112 empty bands and a smearing of 0.1 eV.", "The response leaves out the U with which the crystal was relaxed.", "The Curie–Weiss temperature is much rougher than an ordering temperature, and can have the wrong sign where couplings compete.", "An element's sites are numbered as they come in the structure.", "The remaining notes are on the crystal's structure and ground state.", "The gap in r²SCAN+U may be too narrow, but a U on Mo or W can also open a gap in a crystal that is really a metal.", "r²SCAN+U can choose the wrong magnetic order, or give one to a crystal that really has none.", "With a U, an order of the d orbitals can distort a crystal far more than it really does."], "caution": "Some of these results are doubtful; see the notes after them.", "values": {"curie_temperature_K": null}, "structure": {"cell": {"a": 5.227, "b": 5.237, "c": 5.523, "alpha": 90.73, "beta": 118.04, "gamma": 119.35}, "sites": [["Mn", "1a", 0, 0, 0], ["Mn", "1a", 0.001, 0.4873, 0.5046], ["Fe", "1a", 0.4539, 0.2217, 0.6693], ["Mo", "1a", 0.4357, 0.7104, 0.1523], ["O", "1a", 0.2652, 0.3296, 0.8562], ["O", "1a", 0.2647, 0.428, 0.3501], ["O", "1a", 0.5112, 0.071, 0.3602], ["O", "1a", 0.5166, 0.9304, 0.8625], ["O", "1a", 0.8862, 0.8158, 0.3556], ["O", "1a", 0.9314, 0.5858, 0.8676]], "relaxed_in": "r²SCAN+U (U = 1.7 eV on Mn, 2.5 eV on Fe and 2.7 eV on Mo)", "starting_structure": "a calculated one from the Open Quantum Materials Database"}, "ground_state": {"method": "r²SCAN+U", "program": "dft", "energy_above_hull_meV_per_atom": 68, "magnetic_order": "ferrimagnetic"}, "notes_on_the_results": {"notes": ["Since this calculation closes the gap, none of the figures below is given as a value.", "In this calculation it is a metal, although the ground state has a gap, so what follows are a metal's couplings and may be far from the insulator's. Its spins are Mn2 4.81, Mn1 4.78 and Fe 3.96 μB, with what they induce around them. The moments on Mo (0.32 μB), O4 (0.12 μB), O6 (0.15 μB) and O1 (0.10 μB) count as induced, and not as spins.", "The chief couplings in meV, each with the first atom's number of such neighbours and how their spins lie: Mn2–Fe +2.3 (1 at 3.09 Å, parallel), −2.1 (1 at 3.09 Å, parallel), +0.34 (1 at 3.19 Å, parallel); Mn1–Fe −5.7 (1 at 3.10 Å, opposed), −32.2 (1 at 3.35 Å, opposed), −35.0 (1 at 3.41 Å, opposed), −30.7 (1 at 3.43 Å, opposed); Mn2–Mn1 −7.1 (2 at 3.76 Å, opposed), −6.0 (3 at 3.82 Å, opposed). They are chosen by strength, number and nearness, and the strongest left out is Fe–Fe +10.2 (2 at 5.53 Å, parallel), 0.0 (4 at 5.53 Å, parallel).", "All of one atom's couplings add up to: Mn2 +13.0, Mn1 +140, Fe +158 meV. In such a sum each counts as positive where it favours this order. The model fades them out between 7 and 14 Å, and each sum is of the faded ones, though the chief couplings are given whole. Couplings that aren't listed change these sums markedly. In the model, parallel spins lie 97 meV per spin above this order, with the structure held.", "This order isn't quite stable in the model, but cooling it in UppASD finds nothing that is lower by a thousandth of its energy.", "In a classical Monte Carlo (UppASD) it orders at 368 K, against 532 K in mean field. The Curie–Weiss temperature is −361 K. In a ferrimagnet the Curie–Weiss temperature describes only the susceptibility far above the transition, and says little about the transition itself.", "Since this order isn't stable in the model, it has no magnons.", "The remaining notes are on the crystal's structure and ground state.", "The crystal's relaxation began in space group R3 with 10 atoms in the primitive cell, and didn't keep that symmetry."]}, "run_times": {"this_property": ["r²SCAN single point (10 atoms, 5×5×5 k-mesh, spin-polarised, light settings): 50 s on 4 vCPUs (AMD EPYC).", "r²SCAN single point with exchange couplings (10 atoms, 900 k-points, spin-polarised): 81 min on 16 vCPUs (AMD EPYC).", "UppASD, classical Heisenberg Monte Carlo temperature scan with the model's ground state (3 spins and 462 couplings per cell, supercells of some thousands of spins): 32 s on 16 vCPUs (AMD EPYC).", "Together these used 22 vCPU-hours."]}}